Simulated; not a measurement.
{"formula": "Mg2FeIrO6", "space_group": "R3", "property": "lattice thermal conductivity", "of": {"temperature_K": 600}, "method": {"name": "the phonons' Boltzmann equation with three-phonon, four-phonon and isotope scattering but none by electrons or spins, and wave-like tunnelling between branches, on forces from r²SCAN+U", "program": "The DFT code, phono3py 4.13 and FourPhonon 1.3, with our own scripts for the force constants", "known_error": "Our test against measurement left out runs that failed such a check."}, "notes": ["The crystal is taken as perfectly ordered, and any mixing of its elements on one kind of site, as in a solid solution, would usually lower the conductivity, and greatly if their masses differ widely.", "An element's sites are numbered in the order in which the structure lists them.", "The supercells' electrons are smeared by 0.2 eV, which weakens any anomaly that comes from the Fermi surface.", "Wavevectors q are in the reciprocal axes of the conventional cell.", "The values leave out spin–orbit coupling.", "The remaining notes are on the crystal's structure and ground state.", "The magnetic orders were compared without spin–orbit coupling, which is strong on Ir, and can change which is lowest.", "r²SCAN+U can choose the wrong magnetic order, or give one to a crystal that really has none."], "caution": "Some of these results are doubtful; see the notes after them.", "structure": {"cell": {"a": 5.106, "c": 13.697}, "sites": [["Mg", "3a", 0, 0, 0], ["Mg", "3a", 0, 0, 0.4951], ["Fe", "3a", 0, 0, 0.2091], ["Ir", "3a", 0, 0, 0.6997], ["O", "9b", 0.0382, 0.3471, 0.7714], ["O", "9b", 0.0396, 0.6816, 0.2732]], "relaxed_in": "r²SCAN+U (U = 2.5 eV on Fe)", "starting_structure": "a calculated one from the Alexandria database"}, "values": {"conductivity_W_per_m_K": null}, "ground_state": {"method": "r²SCAN+U", "program": "dft", "energy_above_hull_meV_per_atom": 64, "magnetic_order": "ferrimagnetic", "kind_of_order_is_decided_in_this_method": false}, "notes_on_the_results": {"notes": ["The conductivity isn't settled, since the fitted force constants miss the cubic forces by 25.7%, where the limit is 25%. That is a failure of the fit, which in a magnet or a metal can come of the electrons changing their state as the atoms move.", "The solution itself came to 3.67 W/(m K), as a mean over directions. That and the figures below may be far off, and count as no values. The force constants were fitted to the forces in 142 randomly displaced supercells, without the long-range forces of Born charges, which need a gap.", "By direction, the solution came to 3.75 W/(m K) in the plane of a and b, and 3.50 along c.", "The forces are those of the ferrimagnetic state that was calculated, at 0 K. Its spins or orbitals then have less symmetry than the crystal, so the fit averages the force constants over their domains, and misses the harmonic forces by 3.0%. Heat that the spins carry is left out, and so is their scattering of phonons. That scattering would lower the lattice's part, above all where the spins are disordered. In r²SCAN+U the crystal has no gap, or one of under 0.1 eV. Heat that electrons carry, which is most of a good metal's, is left out, and so is their scattering of phonons. In our test, InAs, InSb and black phosphorus, whose calculated gaps are under 0.1 eV, came within 13% of their measured conductivities. Cu, TiC and θ-TaN came within 15% of the lattice's part in published calculations that have that scattering, but W was 4 times as high. Al was about 2 to 3.5 times as high as published even without it. TiN, HfN, TaC and NbC, which were checked for their high values, were 4 to 9 times as high as published lattice parts.", "The heat capacity is 3.73 MJ/(m³ K). In displacements as large as classical thermal motion's, the cubic forces are 22% of the harmonic ones. The strongest bonds set that figure, which says little of a loosely held atom. Over all the modes, most of which carry little heat, the phonons' widths are on average 3.8% of their frequencies. Four-phonon collisions make 9% of the scattering of those that carry the heat.", "Half of the heat is carried by phonons below 69 cm⁻¹, and nine tenths below 142, in a spectrum that reaches 698 and whose widest gap runs from 619 to 670. Half is carried by free paths of over 22 nm, in modes that hold 0.48% of the heat capacity. Half is carried by phonons that are faster than 3.5 km/s, and half by those that live longer than 4.9 ps. These medians follow whichever modes still carry the heat, so more scattering can raise them.", "By frequency, in steps of 50 cm⁻¹ from zero, the shares of the heat are 32, 41, 18, 2, 1 and 2%, with 4% above 300. By branch, counted from the lowest at each wavevector, the first 6 carry 22, 37, 30, 1, 1 and 1%, and the other 24 together 7%.", "These are the 8 modes with the largest shares of the heat on this mesh of 1,089 wavevectors, each with its number of equivalent wavevectors, its frequency, speed and lifetime, and their joint share: branch 3 at q = (1/11, 0, 0), ×6, 47 cm⁻¹, 6.7 km/s, 19 ps, 9.5%; branch 2 at q = (1/11, 0, 1/3), ×6, 39 cm⁻¹, 3.5 km/s, 26 ps, 3.6%; branch 2 at q = (1/11, 0, 0), ×6, 26 cm⁻¹, 3.6 km/s, 24 ps, 3.5%; branch 2 at q = (0, 1/11, 1/3), ×6, 40 cm⁻¹, 3.6 km/s, 22 ps, 3.4%; branch 3 at q = (0, 0, 1/3), ×2, 52 cm⁻¹, 6.2 km/s, 16 ps, 3.3%; branch 1 at q = (1/11, 0, 0), ×6, 24 cm⁻¹, 3.6 km/s, 17 ps, 2.5%; branch 1 at q = (0, 1/11, 1/3), ×6, 36 cm⁻¹, 3.6 km/s, 16 ps, 2.4%; branch 3 at q = (1/11, 0, 1/3), ×6, 69 cm⁻¹, 6.1 km/s, 5.3 ps, 2.3%. The modes nearest Γ also stand for the longer waves that the mesh misses, so their shares, and those of the lowest frequencies, depend on the mesh.", "It would be 8% higher without four-phonon scattering, the same with one isotope of each element, and the same by relaxation times, which treat every collision as resisting the flow. Tunnelling between modes gives 14% of it, or 0.50 W/(m K), which is left out of the shares of the heat above. Our own correction for the longest sound waves, which phono3py's mesh samples poorly, gives 13% of the conductivity. In grains of 100 nm, whose walls scatter every phonon, it is 2.85 W/(m K), or 78% as much. That includes 0.50 W/(m K) of tunnelling, which was calculated again with the walls' scattering added to the modes' widths. Of the heat in those grains, tunnelling aside, half is carried below 84 cm⁻¹ and nine tenths below 198, and the lowest three branches carry 87%. With tunnelling, the conductivity within such a grain is 2.90 W/(m K) along a, 2.90 along b and 2.76 along c. Tunnelling isn't calculated again for the mean values without four-phonon scattering and with one isotope of each element, but is held at 0.50 W/(m K).", "By the fitted force constants, the lowest optical mode at Γ is 201 cm⁻¹, moving the atoms mostly along c, with 49% of its kinetic energy on Fe, 26% on Mg (22% on Mg1) and 21% on Ir; and the lowest mode of the waves that double the cell, at q = (0, 0, 3/2), is 108 cm⁻¹, moving the atoms mostly perpendicular to c, with 66% of its kinetic energy on Ir and 21% on O (12% on O1). A mode can be low because its atoms are heavy, so these shares needn't show which atom is held most loosely.", "A separate calculation of its harmonic spectrum, by frozen waves, found no imaginary mode at its own wavevectors.", "The remaining notes are on the crystal's structure and ground state.", "The magnetic order is undecided, since the states that were compared may fill their orbitals differently.", "A distortion to a lower symmetry strains the crystal by up to 0.6% and shifts atoms by up to 0.04 Å, which is averaged out in the structure that is given.", "The crystal comes out as a metal with its U, which suits insulators: a U favours moments, and an order of charges or orbitals that would open a gap can be missed."]}, "run_times": {"this_property": ["Drawing of randomly displaced supercells: 3 s on 4 vCPUs (AMD EPYC).", "r²SCAN+U single point, 146 runs (spin-polarised): from 17 s (30 atoms, 50 k-points) to 3.4 min (50 atoms, 98 k-points) on 16 vCPUs, summing to 1.9 h.", "phono3py and FourPhonon, phonon Boltzmann transport with three-phonon scattering and randomly sampled four-phonon processes, after a fit of force constants to given forces (10 atoms, 1,089 three-phonon q-points): 4.5 min on 16 vCPUs (AMD EPYC).", "Together these used 32 vCPU-hours."]}}